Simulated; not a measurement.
{"formula": "Rb3TlOs2O8", "space_group": "P-3m1", "property": "orbital make-up of the electronic states", "method": {"name": "r²SCAN, with Löwdin's projections of the states", "program": "our DFT code", "known_error": "In our tests on 61 crystals, our DFT code and VASP agreed within 0.05 eV on a centre and 1 point on a share nine times in ten, but another choice of orbitals often changes a share by 10 to 60% of itself, and typically moves a centre by 0.1 eV, or by 0.3 for an early metal's d and 0.7 for a metal's p."}, "notes": ["Our DFT code projects the states on free atoms' orbitals, made orthogonal by Löwdin's method, and our own script averages over energy, so counts and shares are approximate.", "A shell's centre is the mean energy of the middle 80% of its filled states, over all its element's atoms, and its marks are the means around their 10% and 90% points. Its count includes its share of the bonds, so a formally empty shell has one too.", "What a shell has below the lowest energy that is counted, as in the 2s bands of N, O and F, is left out, so its count can be short.", "Energies are from the valence-band top, and states are counted down to −12 eV, or −17 for Rb 4p and Tl 6s. A shell may have gaps between its marks, so its centre is a mean and needn't be a level. Weight in a distant band can pull a mark far out, and the centre too.", "The shares of the highest filled and the lowest empty state are means over any states that are degenerate with them. Those within 0.3 eV can differ, since a flatter band nearby can outweigh that state.", "The rest of the states lies in shells that aren't named, such as most elements' outer s, or in no orbital, as between the atoms. Most metals' empty p shells aren't projected on, so their neighbours' counts and shares take in part of that weight.", "These states are calculated without spin–orbit coupling, which would split Os 5d, Rb 4p and Tl 6p.", "The remaining notes are on the crystal's structure and ground state.", "With spin–orbit coupling a gap in r²SCAN is usually too narrow, so it needn't be nearer the real one than the gap without.", "The magnetic orders were compared without spin–orbit coupling, which is strong on Os, and can change which is lowest.", "r²SCAN can choose the wrong magnetic order, or give one to a crystal that really has none."], "caution": "The crystal's structure or ground state is in some doubt; see the notes after the results.", "values": {"filled_shells": {"Rb 4p": {"electrons_per_atom": 6.0, "centre_eV": -11.35, "lower_mark_eV": -11.6, "upper_mark_eV": -11.1}, "Tl 6s": {"electrons_per_atom": 1.8, "centre_eV": -4.47, "lower_mark_eV": -7.7, "upper_mark_eV": -2.5}, "Tl 6p": {"electrons_per_atom": 0.6, "centre_eV": -5.6, "lower_mark_eV": -9.4, "upper_mark_eV": -0.9}, "Os 5d": {"electrons_per_atom": 5.2, "centre_eV": -5.99, "lower_mark_eV": -7.2, "upper_mark_eV": -0.3}, "O 2p": {"electrons_per_atom": 4.9, "centre_eV": -4.57, "lower_mark_eV": -7.0, "upper_mark_eV": -2.4}}, "shares_within_0.3_eV_of_the_valence_band_top_percent": {"O 2p": 51, "Os 5d": 43, "Tl 6p": 2, "the rest": 4}, "shares_within_0.3_eV_of_the_conduction_band_bottom_percent": {"Os 5d": 50, "O 2p": 38, "Tl 6p": 6, "the rest": 6}, "shares_of_the_highest_filled_state_percent": {"O 2p": 54, "Os 5d": 43, "the rest": 2}, "shares_of_the_lowest_empty_state_percent": {"Os 5d": 48, "O 2p": 33, "Tl 6p": 11, "the rest": 9}}, "structure": {"cell": {"a": 6.288, "c": 8.256}, "sites": [["Rb", "1a", 0, 0, 0], ["Rb", "2d", "1/3", "2/3", 0.3472], ["Tl", "1b", 0, 0, 0.5], ["Os", "2d", "1/3", "2/3", 0.8071], ["O", "2d", "1/3", "2/3", 0.0208], ["O", "6i", 0.1819, 0.8181, 0.7188]], "relaxed_in": "r²SCAN", "starting_structure": "a calculated one from the Alexandria database"}, "ground_state": {"method": "r²SCAN", "program": "our DFT code", "energy_above_hull_meV_per_atom": 79, "magnetic_order": "antiferromagnetic"}, "notes_on_the_results": {"notes": ["The highest energy at which Rb 4p holds most of the states is −10.97 eV, and the next band begins 3.25 eV above that.", "The remaining notes are on the crystal's structure and ground state.", "Without a U, the gap in r²SCAN of a compound with moments on an open d shell can be several times too narrow."]}, "run_times": {"this_property": ["Our DFT code, r²SCAN single point with density of states (28 atoms, 5×5×5 k-mesh, 10×10×10 k-mesh for the density of states, spin-polarised): 9.7 min on 16 vCPUs (Intel Xeon)."]}}